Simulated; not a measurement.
{"formula": "Y2MgSn9", "space_group": "P4/mmm", "property": "optical response and colour of a metal", "method": {"name": "r²SCAN", "program": "dft", "known_error": "In our tests on 21 metals, its reflectance near 633 nm missed the measured one by 4 percentage points in the median, but by 19 to 28 in copper, TiN and AuAl₂, and in an earlier test by 38 in VN."}, "notes": ["The spectrum is that of independent particles, without local fields or spin–orbit coupling. The free electrons' damping isn't calculated, but taken as 0.1 eV. The transitions between bands are smeared by 0.1 eV, and their lifetimes, which would smooth peaks and dips, are left out.", "A reflectance is a flat surface's at normal incidence, and the colour is that of its mirror reflection in daylight. They and ε are means over polarisations. The film is free-standing and has that mean ε, and the sunlight is AM1.5G. The sphere is far smaller than the wavelength, and a value for a range is a mean over photon energy.", "The lowest plasmon is taken as the first energy at which ε₁ rises through zero with an ε₂ under 2, or under 5 if that zero is sharp. The strongest peak of energy loss can lie far higher. Over 8 eV ε₁ often grazes zero, so the plasmon can be many eV wide, and another zero could have counted. Its energy hasn't been tested against measurement.", "The remaining notes are on the crystal's structure and ground state.", "r²SCAN puts grey tin, the reference for Sn, about 0.1 eV per atom too far below white tin, the metal (against the real difference in Mehl et al., arXiv:2010.07168). So a metal's formation energy can be about 0.1 eV too high for each Sn atom, as our fit to measured intermetallics also finds, with a wide scatter. That changes its energy above the hull only where elemental Sn is a competing phase."], "values": {"unscreened_plasma_energy_of_free_electrons_eV": 5.34, "polarisation_of_plasmon_and_onset": "none, as they are those of the mean ε", "lowest_plasmon_eV": 13.66, "interband_onset_eV": null, "reflectance_percent": {"450 nm": 75, "550 nm": 78, "633 nm": 81, "650 nm": 81}, "permittivity_at_633_nm": {"ε1": -29, "ε2": 24}, "interband_ε2": {"0.5 eV": 220, "0.75 eV": 132, "1 eV": 77, "1.25 eV": 59, "1.5 eV": 45, "2 eV": 22, "3 eV": 12, "5 eV": 4.4}, "plasmonic_quality_−ε1/ε2_at_633_nm": 1.2, "colour_CIELAB": {"L*": 91, "a*": 1, "b*": 3, "C*": 3}, "sunlight_absorbed_by_an_opaque_piece_percent": 20, "daylight_through_a_10_nm_film_percent": 15, "width_of_hyperbolic_range_eV": 0.0, "absorption_of_a_small_sphere_in_water_um2_per_um3": {"400 to 700 nm": 8.9, "700 to 1350 nm": 1.8}, "mean_interband_ε2_from_800_to_2500_nm": 97}, "structure": {"cell": {"a": 4.625, "c": 14.463}, "sites": [["Y", "2g", 0, 0, 0.3405], ["Mg", "1a", 0, 0, 0], ["Sn", "1c", 0.5, 0.5, 0], ["Sn", "2e", 0, 0.5, 0.5], ["Sn", "2h", 0.5, 0.5, 0.3304], ["Sn", "4i", 0, 0.5, 0.1637]], "relaxed_in": "r²SCAN", "starting_structure": "a calculated one from the Alexandria database"}, "ground_state": {"method": "r²SCAN", "program": "dft", "energy_above_hull_meV_per_atom": 116, "magnetic_order": "none"}, "notes_on_the_results": {"notes": ["With the transitions between bands, the lowest plasmon lies at 13.66 eV, where the mean ε₁ rises through zero and ε₂, with the free electrons' part, is 0.15.", "The mean ε₂ of the transitions between bands is already over 1 at 0.3 eV, the lowest energy that is looked at, so no onset is given. A clear window, in which it stays under 1 just above the plasmon, is looked for only where the plasmon lies under 5 eV.", "The absorption of a small sphere of it in water has no strong, clear peak between 0.5 and 5 eV, but rises to 72 μm² per μm³ by 5 eV. The sphere's plasmon needs ε₁ near −3.5 and a small ε₂."]}, "run_times": {"this_property": ["r²SCAN single point with independent-particle optics (12 atoms, 196 k-points, 98-point k-mesh for the optics, 176 bands, k·p interpolation between the k-points): 1.7 min on 4 vCPUs (AMD EPYC)."]}}